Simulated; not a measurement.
{"formula": "BaCa2F6", "space_group": "C2/m", "property": "infrared spectrum", "method": {"name": "r²SCAN, from the harmonic vibrations at Γ and the Born charges", "program": "dft", "known_error": "In our tests of r²SCAN on 200 measured infrared and Raman lines of 41 crystals, half of the frequencies were within 1.6% and nine in ten within 7%, soft ones worst, but no intensity was compared with a measurement."}, "notes": ["By symmetry, the optical modes are 8Ag + 4Bg, seen in Raman spectra alone; and 4Au + 8Bu, seen in infrared spectra alone.", "Only a few kinds of bond are examined in naming a mode's motion, so it may also stretch others.", "The lines are at their harmonic, transverse frequencies. Stability away from Γ wasn't calculated. Intensities are areas, averaged over directions and for a mole of the formula as it's written. A relative one has the largest as 100, and is null where symmetry forbids the line. Brackets give the direction of the field that is absorbed. Only the main shares of the kinetic energy are given.", "The remaining notes are on the crystal's structure and ground state.", "The gap of a halide in r²SCAN is typically 25 to 35% too narrow, by our tests."], "caution": "Some of these results are doubtful; see the notes after them.", "values": {"infrared_active_lines": 12, "strongest_line_cm-1": 329, "its_intensity_km_per_mol": 524, "total_intensity_km_per_mol": 2237, "highest_polar_longitudinal_frequency_cm-1": 476, "lines": [{"frequency_cm-1": 59, "symmetry": "Bu (⊥ b)", "relative_intensity": 12, "raman_active": false, "kinetic_energy": "F 59%, Ba 31%"}, {"frequency_cm-1": 72, "symmetry": "Bg", "relative_intensity": null, "raman_active": true, "kinetic_energy": "F 99%"}, {"frequency_cm-1": 85, "symmetry": "Au (∥ b)", "relative_intensity": 2, "raman_active": false, "kinetic_energy": "Ba 45%, F 32%, Ca 22%"}, {"frequency_cm-1": 103, "symmetry": "Ag", "relative_intensity": null, "raman_active": true, "kinetic_energy": "F 81%, Ca 19%"}, {"frequency_cm-1": 126, "symmetry": "Au (∥ b)", "relative_intensity": 8, "raman_active": false, "kinetic_energy": "F 77%, Ca 22%"}, {"frequency_cm-1": 131, "symmetry": "Bu (⊥ b)", "relative_intensity": 8, "raman_active": false, "kinetic_energy": "Ba 42%, F 37%, Ca 21%"}, {"frequency_cm-1": 141, "symmetry": "Bu (⊥ b)", "relative_intensity": 19, "raman_active": false, "kinetic_energy": "F 68%, Ba 30%"}, {"frequency_cm-1": 142, "symmetry": "Ag", "relative_intensity": null, "raman_active": true, "kinetic_energy": "F 95%"}, {"frequency_cm-1": 156, "symmetry": "Bg", "relative_intensity": null, "raman_active": true, "kinetic_energy": "Ca 77%, F 23%"}, {"frequency_cm-1": 217, "symmetry": "Ag", "relative_intensity": null, "raman_active": true, "kinetic_energy": "F 58%, Ca 42%"}, {"frequency_cm-1": 221, "symmetry": "Au (∥ b)", "relative_intensity": 65, "raman_active": false, "kinetic_energy": "F 85%"}, {"frequency_cm-1": 224, "symmetry": "Bu (⊥ b)", "relative_intensity": 5, "raman_active": false, "kinetic_energy": "F 77%"}, {"frequency_cm-1": 237, "symmetry": "Bg", "relative_intensity": null, "raman_active": true, "kinetic_energy": "F 94%"}, {"frequency_cm-1": 261, "symmetry": "Bu (⊥ b)", "relative_intensity": 11, "raman_active": false, "kinetic_energy": "F 84%", "motion": "stretches Ca–F"}, {"frequency_cm-1": 265, "symmetry": "Ag", "relative_intensity": null, "raman_active": true, "kinetic_energy": "F 82%, Ca 18%", "motion": "stretches Ca–F"}, {"frequency_cm-1": 278, "symmetry": "Ag", "relative_intensity": null, "raman_active": true, "kinetic_energy": "F 56%, Ca 44%"}, {"frequency_cm-1": 303, "symmetry": "Ag", "relative_intensity": null, "raman_active": true, "kinetic_energy": "F 81%, Ca 19%", "motion": "stretches Ca–F"}, {"frequency_cm-1": 329, "symmetry": "Bu (⊥ b)", "relative_intensity": 100, "raman_active": false, "kinetic_energy": "F 59%, Ca 41%", "motion": "stretches Ca–F"}, {"frequency_cm-1": 350, "symmetry": "Bu (⊥ b)", "relative_intensity": 90, "raman_active": false, "kinetic_energy": "F 67%, Ca 33%", "motion": "stretches Ca–F"}, {"frequency_cm-1": 355, "symmetry": "Au (∥ b)", "relative_intensity": 69, "raman_active": false, "kinetic_energy": "F 71%, Ca 29%", "motion": "stretches Ca–F"}, {"frequency_cm-1": 356, "symmetry": "Bu (⊥ b)", "relative_intensity": 39, "raman_active": false, "kinetic_energy": "F 79%, Ca 20%", "motion": "stretches Ca–F"}, {"frequency_cm-1": 376, "symmetry": "Ag", "relative_intensity": null, "raman_active": true, "kinetic_energy": "F 63%, Ca 37%", "motion": "stretches Ca–F"}, {"frequency_cm-1": 386, "symmetry": "Bg", "relative_intensity": null, "raman_active": true, "kinetic_energy": "F 84%, Ca 16%", "motion": "stretches Ca–F"}, {"frequency_cm-1": 406, "symmetry": "Ag", "relative_intensity": null, "raman_active": true, "kinetic_energy": "F 85%, Ca 15%", "motion": "stretches Ca–F"}]}, "structure": {"cell": {"a": 11.56, "b": 4.328, "c": 7.961, "beta": 119.57}, "sites": [["Ba", "2a", 0, 0, 0], ["Ca", "4i", 0.1757, 0, 0.6037], ["F", "4i", 0.0165, 0, 0.6836], ["F", "4i", 0.2668, 0, 0.3993], ["F", "4i", 0.3519, 0, 0.8931]], "relaxed_in": "r²SCAN", "starting_structure": "a calculated one from the Alexandria database"}, "ground_state": {"method": "r²SCAN", "program": "dft", "energy_above_hull_meV_per_atom": 98, "magnetic_order": "none"}, "notes_on_the_results": {"notes": ["The second strongest line, at 350 cm⁻¹, is 90% as strong as the strongest, so a small error could make them change places.", "The Born charges, as means over directions and each element's atoms, are 2.52 for Ba, 2.25 for Ca and −1.17 for F. A line's dipole needn't follow from the mean Born charges, since their principal values run from −1.58 to −0.70 for F."]}, "run_times": {"this_property": ["r²SCAN DFPT Γ-point phonons, permittivity and Born charges with their ground state (9 atoms, 60 k-points, further k-points of its own for the field's response): 22 s on 16 vCPUs (Intel Xeon)."]}}